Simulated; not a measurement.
{"formula": "GaCrSe3", "space_group": "Pnma", "property": "phonon spectrum", "method": {"name": "harmonic phonons by finite displacements in r²SCAN", "program": "The DFT code for the forces and phonopy 4.13 for the interpolation, with our own scripts for the force constants and sums", "known_error": "In our tests of r²SCAN on magnetic insulators, mostly with a U, the highest optical frequency at Γ, without any longitudinal shift, was typically 1% from the measured one and at worst 35% (17 crystals), and the entropy, which lacks the spins' part, up to 22% too low (4)."}, "notes": ["The force constants are from frozen waves at 9 distinct wavevectors, on a superlattice that is at least 15 Å across.", "The LO–TO splitting is from Born charges and ε∞ found by perturbation theory with PBEsol+U, on the crystal as relaxed in PBEsol+U, with a U of 2.8 eV on Cr, so the longitudinal modes and the highest frequency are less sure than the rest.", "The optical frequencies at Γ are without the shift of the longitudinal modes.", "The sums over the modes are given whether or not the crystal survives to each temperature, and leave out anharmonicity, thermal expansion and the spins' part.", "An instability between the calculated wavevectors could be missed, as could a weak one to a uniform strain.", "The Debye temperature is that of a Debye spectrum with the same mean frequency, and can lie far from the usual one, which rests on the sound waves.", "The dispersion's lines are in the reciprocal axes of the conventional cell, and run from Γ up to the wave that doubles the primitive cell. A point with * is interpolated, which is least sure for the lowest branches, and can make a real mode imaginary. At ζ = 0 the longitudinal modes have their shift for that direction.", "Wavevectors q are in the reciprocal axes of the conventional cell.", "The remaining notes are on the crystal's structure and ground state.", "r²SCAN can choose the wrong magnetic order, or give one to a crystal that really has none."], "caution": "The crystal's structure or ground state is in some doubt; see the notes after the results.", "values": {"has_imaginary_modes": false, "highest_frequency_cm-1": 297, "optical_frequencies_at_gamma_cm-1": [27, 44, 47, 54, 60, 60, 60, 74, 77, 82, 83, 92, 92, 94, 99, 110, 110, 127, 138, 138, 140, 143, 143, 144, 146, 155, 157, 159, 162, 194, 195, 204, 212, 218, 220, 230, 231, 231, 231, 232, 235, 239, 239, 249, 249, 251, 253, 258, 266, 275, 276, 279, 279, 282, 288, 292, 293], "highest_longitudinal_frequency_at_gamma_cm-1": 296, "frequencies_at_zone_boundary_cm-1": {"q = (0, 0, 1/2)": [25, 25, 26, 26, 43, 43, 53, 53, 58, 58, 69, 69, 82, 82, 98, 98, 98, 98, 108, 108, 135, 135, 141, 141, 141, 141, 145, 145, 156, 156, 160, 160, 195, 195, 208, 208, 218, 218, 231, 231, 231, 231, 233, 233, 239, 239, 249, 249, 255, 255, 268, 268, 273, 273, 281, 281, 283, 283, 297, 297], "q = (1/2, 0, 1/2)": [26, 26, 29, 29, 46, 46, 49, 49, 51, 51, 84, 84, 84, 84, 96, 96, 96, 96, 107, 107, 125, 125, 142, 142, 145, 145, 145, 145, 159, 159, 160, 160, 196, 196, 209, 209, 219, 219, 231, 231, 231, 231, 232, 232, 239, 239, 249, 249, 253, 253, 267, 267, 275, 275, 280, 280, 285, 285, 297, 297], "q = (1/2, 0, 0)": [29, 29, 35, 35, 43, 43, 51, 51, 56, 56, 66, 66, 84, 84, 96, 96, 102, 102, 110, 110, 126, 126, 140, 140, 142, 142, 145, 145, 158, 158, 162, 162, 195, 195, 208, 208, 218, 218, 231, 231, 231, 231, 233, 233, 239, 239, 249, 249, 254, 254, 266, 266, 276, 276, 279, 279, 286, 286, 296, 296], "q = (0, 1/2, 0)": [77, 77, 79, 79, 84, 84, 90, 90, 98, 98, 102, 102, 109, 109, 116, 116, 125, 125, 138, 138, 139, 139, 141, 141, 150, 150, 150, 150, 165, 165, 167, 167, 205, 205, 206, 206, 221, 221, 222, 222, 231, 231, 232, 232, 237, 237, 237, 237, 255, 255, 260, 260, 263, 263, 267, 267, 280, 280, 283, 283], "q = (1/2, 1/2, 0)": [78, 78, 78, 78, 90, 90, 90, 90, 96, 96, 96, 96, 112, 112, 112, 112, 133, 133, 133, 133, 140, 140, 140, 140, 149, 149, 149, 149, 166, 166, 166, 166, 206, 206, 206, 206, 221, 221, 221, 221, 231, 231, 231, 231, 237, 237, 237, 237, 259, 259, 259, 259, 264, 264, 264, 264, 282, 282, 282, 282], "q = (0, 1/2, 1/2)": [78, 78, 79, 79, 86, 86, 92, 92, 94, 94, 100, 100, 108, 108, 115, 115, 130, 130, 133, 133, 140, 140, 142, 142, 148, 148, 151, 151, 165, 165, 167, 167, 206, 206, 206, 206, 220, 220, 222, 222, 231, 231, 231, 231, 236, 236, 237, 237, 257, 257, 259, 259, 261, 261, 268, 268, 281, 281, 283, 283], "q = (1/2, 1/2, 1/2)": [79, 79, 79, 79, 88, 88, 88, 88, 99, 99, 99, 99, 112, 112, 112, 112, 132, 132, 132, 132, 140, 140, 140, 140, 150, 150, 150, 150, 166, 166, 166, 166, 206, 206, 206, 206, 221, 221, 221, 221, 232, 232, 232, 232, 237, 237, 237, 237, 258, 258, 258, 258, 265, 265, 265, 265, 282, 282, 282, 282]}, "dispersion_cm-1": {"(ζ, 0, 0)": {"ζ = 0": [0, 0, 0, 27, 44, 47, 54, 60, 60, 60, 74, 77, 82, 83, 92, 92, 94, 99, 110, 110, 128, 137, 138, 140, 143, 143, 144, 146, 155, 157, 159, 166, 194, 195, 204, 212, 218, 220, 231, 231, 231, 231, 231, 235, 239, 239, 249, 249, 251, 258, 262, 266, 276, 277, 279, 279, 282, 288, 292, 296], "ζ = 1/4*": [16, 19, 24, 33, 40, 49, 53, 54, 57, 63, 70, 70, 78, 90, 93, 95, 98, 101, 108, 111, 126, 134, 138, 140, 142, 143, 144, 145, 157, 158, 159, 165, 195, 195, 205, 211, 218, 219, 231, 231, 231, 231, 232, 234, 239, 239, 249, 249, 252, 257, 264, 266, 274, 278, 279, 280, 282, 288, 294, 296], "ζ = 1/2": [29, 29, 35, 35, 43, 43, 51, 51, 56, 56, 66, 66, 84, 84, 96, 96, 102, 102, 110, 110, 126, 126, 140, 140, 142, 142, 145, 145, 158, 158, 162, 162, 195, 195, 208, 208, 218, 218, 231, 231, 231, 231, 233, 233, 239, 239, 249, 249, 254, 254, 266, 266, 276, 276, 279, 279, 286, 286, 296, 296]}, "(0, ζ, 0)": {"ζ = 0": [0, 0, 0, 27, 44, 47, 54, 60, 60, 60, 74, 77, 82, 83, 92, 93, 94, 99, 110, 110, 127, 137, 138, 140, 143, 143, 144, 146, 155, 157, 159, 162, 194, 195, 204, 212, 218, 220, 230, 231, 231, 231, 235, 235, 239, 239, 249, 251, 253, 258, 266, 268, 275, 276, 279, 279, 282, 288, 292, 293], "ζ = 1/4*": [46, 48, 51, 67, 72, 75, 77, 82, 83, 87, 88, 88, 102, 103, 104, 106, 124, 125, 127, 127, 129, 130, 131, 139, 150, 153, 153, 155, 157, 159, 159, 162, 194, 194, 199, 205, 216, 219, 220, 227, 236, 236, 237, 237, 245, 246, 246, 249, 254, 254, 254, 266, 266, 267, 268, 272, 277, 279, 282, 286], "ζ = 1/2": [77, 77, 79, 79, 84, 84, 90, 90, 98, 98, 102, 102, 109, 109, 116, 116, 125, 125, 138, 138, 139, 139, 141, 141, 150, 150, 150, 150, 165, 165, 167, 167, 205, 205, 206, 206, 221, 221, 222, 222, 231, 231, 232, 232, 237, 237, 237, 237, 255, 255, 260, 260, 263, 263, 267, 267, 280, 280, 283, 283]}, "(0, 0, ζ)": {"ζ = 0": [0, 0, 0, 27, 44, 47, 54, 60, 60, 60, 74, 77, 82, 83, 92, 92, 94, 99, 110, 110, 127, 138, 140, 143, 143, 143, 144, 146, 155, 157, 159, 162, 194, 196, 204, 212, 218, 220, 230, 231, 231, 231, 231, 235, 239, 239, 249, 249, 253, 258, 264, 266, 275, 276, 279, 280, 282, 288, 293, 296], "ζ = 1/4*": [13, 16, 21, 30, 37, 51, 54, 55, 59, 60, 71, 75, 77, 88, 92, 95, 96, 99, 109, 110, 129, 139, 140, 141, 142, 143, 144, 146, 155, 158, 158, 161, 194, 196, 205, 211, 218, 219, 231, 231, 231, 231, 231, 234, 239, 239, 249, 249, 254, 257, 265, 268, 274, 276, 277, 282, 282, 286, 295, 296], "ζ = 1/2": [25, 25, 26, 26, 43, 43, 53, 53, 58, 58, 69, 69, 82, 82, 98, 98, 98, 98, 108, 108, 135, 135, 141, 141, 141, 141, 145, 145, 156, 156, 160, 160, 195, 195, 208, 208, 218, 218, 231, 231, 231, 231, 233, 233, 239, 239, 249, 249, 255, 255, 268, 268, 273, 273, 281, 281, 283, 283, 297, 297]}}, "density_of_states": {"bin_width_cm-1": 20, "percent_of_modes": [0, 2, 4, 7, 9, 8, 8, 12, 4, 3, 7, 12, 9, 10, 5]}, "mean_frequency_cm-1": 173, "mean_frequency_by_element_cm-1": {"Ga": 180, "Cr": 219, "Se": 155}, "debye_temperature_of_the_mean_frequency_K": 331, "widest_gap_cm-1": 25, "branch_groups": [{"branches": 32, "range_cm-1": [0, 167], "kinetic_energy_percent": {"Se": 75, "Ga": 17}}, {"branches": 28, "range_cm-1": [192, 297], "kinetic_energy_percent": {"Se": 42, "Cr": 35, "Ga": 23}}], "zero_point_energy_meV_per_atom": 32.1, "vibrational_free_energy_meV_per_atom": {"50 K": 32, "100 K": 28, "200 K": 9, "298 K": -21, "600 K": -154, "1000 K": -391}, "vibrational_entropy_J_per_K_mol_atoms": {"50 K": 3.7, "100 K": 11.3, "200 K": 24.4, "298 K": 33.4, "600 K": 50.2, "1000 K": 62.8}, "isochoric_heat_capacity_J_per_K_mol_atoms": {"50 K": 7.0, "100 K": 15.3, "200 K": 21.6, "298 K": 23.3, "600 K": 24.5, "1000 K": 24.8}, "isochoric_specific_heat_at_298_K_J_per_g_K": 0.325, "mean_on_site_force_constant_N_per_m": {"Ga": 163, "Cr": 160, "Se": 133}, "rms_displacement_along_one_axis_at_298_K_Å": {"Ga": 0.106, "Cr": 0.091, "Se": 0.1}, "rms_displacement_along_one_axis_at_0_K_Å": {"Ga": 0.044, "Cr": 0.043, "Se": 0.042}, "rms_displacement_by_axis_at_298_K_Å": {"Ga": {"a": 0.114, "b": 0.096, "c": 0.108}, "Cr": {"a": 0.097, "b": 0.085, "c": 0.092}, "Se": {"a": 0.103, "b": 0.094, "c": 0.102}}}, "structure": {"cell": {"a": 10.268, "b": 3.762, "c": 12.494}, "sites": [["Ga", "4c", 0.2344, 0.25, 0.2066], ["Cr", "4c", 0.4032, 0.25, 0.89], ["Se", "4c", 0.2655, 0.25, 0.3955], ["Se", "4c", 0.4091, 0.25, 0.6817], ["Se", "4c", 0.4271, 0.25, 0.0952]], "relaxed_in": "r²SCAN", "starting_structure": "a measured one from the Crystallography Open Database"}, "ground_state": {"method": "r²SCAN", "program": "dft", "energy_above_hull_meV_per_atom": 0, "magnetic_order": "antiferromagnetic"}, "notes_on_the_results": {"notes": ["The zone's boundary is listed only where a wave doubles the cell. The softest mode there has 66% of its kinetic energy on Se, 19% on Ga and 14% on Cr, and moves the atoms mostly along b.", "The forces are those of its calculated antiferromagnetic order at 0 K.", "The remaining notes are on the crystal's structure and ground state.", "Without a U, the gap in r²SCAN of a compound with moments on an open d shell can be several times too narrow."]}, "run_times": {"this_property": ["r²SCAN single point, 83 runs (spin-polarised): from 26 s (20 atoms, 48 k-points) to 2.9 min (40 atoms, 24 k-points) on 16 vCPUs (AMD EPYC), summing to 2.0 h.", "r²SCAN single point, 30 runs (80 atoms, 12 k-points, spin-polarised): 2.5 to 4.1 min each on 16 vCPUs (AMD EPYC), summing to 1.7 h.", "PBEsol+U single point (20 atoms, 20 k-points, spin-polarised): 28 s on 4 vCPUs (AMD EPYC).", "PBEsol+U single point, 2 runs (20 atoms, spin-polarised): 22 s (96 k-points) and 22 s (84 k-points) on 16 vCPUs (AMD EPYC).", "PBEsol+U relaxation (20 atoms, 48 k-points, spin-polarised, 6 steps): 60 s on 16 vCPUs (AMD EPYC).", "PBEsol+U single point with band energies, 3 runs (20 atoms, 84 k-points, spin-polarised): from 20 s (bands at 9 k-points) to 55 s (bands at 95 k-points) on 16 vCPUs (AMD EPYC), summing to 1.7 min.", "PBEsol+U DFPT permittivity and Born charges with their ground state (20 atoms, 60 k-points, 576-point k-mesh for the field's response in a reduced basis, spin-polarised): 10 min on 32 vCPUs (AMD EPYC).", "phonopy, phonon spectrum and thermal properties from given force constants (20 atoms): 3 s on 4 vCPUs (AMD EPYC).", "phonopy, phonon density of states from given force constants (20 atoms): 2 s on 4 vCPUs (AMD EPYC).", "phonopy, phonon dispersion from given force constants (20 atoms): 2 s on 4 vCPUs (AMD EPYC).", "Together these used 65 vCPU-hours."]}}